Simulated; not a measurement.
{"formula": "Cu2CoSnS4", "space_group": "I-42m", "property": "relaxed structure and ground state", "method": {"name": "MS2", "program": "VASP 6.6.1", "in_general": "The crystal is relaxed with density functional theory in VASP, a plane-wave PAW code, using MS2, a meta-GGA functional, with spin. DFT starts from a learned potential's guess (PET-MAD or PET-OMat) where that lies near the starting structure, and from the starting structure too where the guess goes far. A few collinear magnetic orders are tried wherever a moment survives, and the relaxation keeps the starting symmetry unless such an order lowers it. All this is at 0 K, for perfectly ordered crystals, without zero-point energy, spin–orbit coupling, a Hubbard U or long-range dispersion forces. VASP gives the energies, forces and stresses, and our own optimiser moves the atoms and the cell, with the stress corrected for the finite cutoff. In our tests, runs on one structure settled in states up to 0.17 eV per atom apart, and volumes were up to 8% too small."}, "structure": {"cell": {"a": 5.406, "c": 10.734}, "sites": [["Cu", "4d", 0, 0.5, 0.25], ["Co", "2a", 0, 0, 0], ["Sn", "2b", 0, 0, 0.5], ["S", "8i", 0.2364, 0.2364, 0.1325]], "relaxed_in": "MS2", "starting_structure": "a measured one from the Crystallography Open Database", "before_relaxation": {"space_group": "I-42m", "cell": {"a": 5.396, "c": 10.789}, "sites": [["Cu", "4d", 0, 0.5, 0.25], ["Co", "2a", 0, 0, 0], ["Sn", "2b", 0, 0, 0.5], ["S", "8i", 0.2421, 0.2421, 0.1332]]}}, "values": {"volume_Å3_per_atom": 19.6, "density_g_per_cm3": 4.58, "formation_energy_eV_per_atom": -0.335, "band_gap_eV": 0.53, "least_direct_gap_eV": 0.61, "magnetic_order": "antiferromagnetic", "net_spin_moment_μB_per_formula_unit": 0.0, "largest_atomic_spin_moment_μB": 2.25}, "measured": ["Measured at an unlisted temperature: a = 5.396 Å and c = 10.789 Å (Gulay et al., Journal of Alloys and Compounds 377, 306, 2004; COD 1533607). The relaxed volume is 0.1% smaller. In the measured cell, the relaxed fractional coordinates put every atom within 0.05 Å of its measured place."], "notes_on_the_results": {"notes": ["Relaxed Cu₂CoSnS₄: space group I-42m, 8 atoms in the primitive cell, 19.60 Å³ per atom, 4.58 g/cm³", "Neighbours: Cu has 4 S at 2.29 Å [CuS₄ tetrahedron]. Co has 4 S at 2.30 Å [CoS₄ tetrahedron, angles 104 to 112°]. Sn has 4 S at 2.47 Å [SnS₄ tetrahedron]. S has 2 Cu at 2.29 Å, 1 Co at 2.30 Å and 1 Sn at 2.47 Å. The shortest Cu–Co distance is 3.81 Å, Cu–Sn 3.81 Å, Cu–Cu 3.82 Å and Co–Sn 3.82 Å.", "Formation energy: −0.335 eV per atom, from fcc Cu (space group Fm-3m), ferromagnetic fcc Co (space group Fm-3m, not its usual form), white Sn (space group I4_1/amd; MS2 puts this form 101 meV per atom lower than grey Sn) and orthorhombic S₈ (space group Fddd).", "Magnetism: antiferromagnetic, with no net moment. Spins are opposed in half of the Co–Co pairs at 5.41 Å and in half at 6.59 Å. The spins form alternating (101) layers, 4.8 Å apart. The moments within atomic spheres, whose radii are about 0.4 of each atom's shortest bond and so grow with it, are Cu ±0.03, Co ±2.25, S ±0.04 μB.", "This is the lowest state found from five collinear starts. On the structure relaxed from parallel spins, rougher runs with fewer k-points give the states these energies in meV per Co, by the share of Co–Co pairs that are opposed: this order (half at 5.41 Å and half at 6.59 Å), −24; none at 5.41 Å and all at 6.59 Å, −17.4; all at 5.41 Å and half at 6.59 Å, −13.1; parallel, 0. With the full k-points, and relaxed only where that promised a gain, this state lies 25 meV per Co below parallel spins. Relaxing this order promised next to no gain, so its structure is the one to which the parallel start relaxed. The list leaves out the state without moments, which lies at +1608.", "Band gap (MS2): 0.53 eV, indirect. The least direct gap is 0.61 eV. That is in the zone of the magnetic cell, which is twice as large as the crystal's primitive cell and folds its bands."]}, "run_times": {"this_calculation": ["VASP, MS2 single point, 7 runs (light settings): from 2.2 min (8 atoms, 75 k-points) to 38 min (16 atoms, 32 k-points, spin-polarised) on 4 vCPUs, summing to 93 min.", "VASP, MS2 single point, 4 runs (spin-polarised): from 5.0 min (8 atoms, 147 k-points) to 16 min (16 atoms, 64 k-points) on 16 vCPUs (AMD EPYC), summing to 36 min.", "The learned potential PET-OMat, finite-difference Hessian to precondition DFT's relaxation (8 atoms): 11 s on 4 vCPUs (AMD EPYC).", "VASP, MS2 relaxation (8 atoms, 75 k-points, spin-polarised, 4 steps): 15 min on 16 vCPUs (AMD EPYC).", "VASP, MS2 single point with band energies (16 atoms, 64 k-points, bands at 162 k-points, spin-polarised): 48 min on 16 vCPUs (AMD EPYC).", "Together these used 33 vCPU-hours."]}}